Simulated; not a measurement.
{"series": "CH3C(O)CHCHCHCH* + O* → CH3C(O)CHCHCHC* + OH*, on the clean faces of conductors", "what_changes": "the face", "about": "These values are gathered from the members' own records, and the series may have further members that aren't given here. A pair of members is compared in the methods that have both. The methods disagree on it if two put it in opposite orders, each by more than any stated margin, and it's otherwise too close to tell if one is within that margin. Signs are counted likewise. A percentage is null where the mean size is within the margin. Agreement between methods doesn't show that they're right.", "quantities": [{"quantity": "the reaction's energy, in eV", "methods_and_checks": ["Plane-wave PAW DFT. rev-vdW-DF2 made the structures and vibrations, from starts that learned potentials proposed, and r²SCAN+rVV10, optB88-vdW and RPBE are single points on those structures. optB88-vdW is close kin to rev-vdW-DF2, so their agreement shows little, and RPBE has no dispersion, so it binds large fragments too weakly. A star marks what is adsorbed. Each fragment is alone in its cell on a clean face, where a film that grows is crowded and rough. Energies are electronic, with no zero-point energy unless they say so. Against 9 binding energies of H, O and small molecules on Ru, Rh and Ir, derived from measurements, the mean absolute error was 0.33 eV (29% of the mean size) in rev-vdW-DF2, 0.49 (43%) in r²SCAN+rVV10, 0.33 (29%) in optB88-vdW and 0.29 (25%) in RPBE. In rev-vdW-DF2, all of them were too strong. RPBE's error is mostly that of NH₃ and two alkanes, which it binds too weakly or not at all. In rev-vdW-DF2, 7 differences between them of over 0.2 eV (0.61 on average) were 25% off, and 100% had the right sign. So rev-vdW-DF2 missed our pass mark (0.2 eV and 25%, with differences under 50% off and 85% right in sign). Trends between faces are barely tested. No measured case had a halogen, a precursor or a large ligand, or was on Mo or a compound."], "members": [{"member": "Rh(211)", "rev-vdW-DF2": -0.71, "r²SCAN+rVV10": -0.79, "optB88-vdW": -0.69, "RPBE": -0.75}, {"member": "Ru(0001)", "rev-vdW-DF2": 0.38, "r²SCAN+rVV10": 0.43, "optB88-vdW": 0.36, "RPBE": 0.36}], "agreement": {"margin": 0.05, "all methods but RPBE": {"on_each_member's_sign": {"agree": 2, "disagree": 0}, "on_each_pair's_order": {"agree": 1, "disagree": 0}}, "all methods": {"on_each_member's_sign": {"agree": 2, "disagree": 0}, "on_each_pair's_order": {"agree": 1, "disagree": 0}}, "r²SCAN+rVV10 against rev-vdW-DF2": {"on_each_member's_sign": {"agree": 2, "disagree": 0}, "on_each_pair's_order": {"agree": 1, "disagree": 0}, "mean_difference": -0.015, "mean_absolute_difference_as_percent_of_the_mean_size": 11.9, "mean_absolute_difference_in_changes_between_members_as_percent_of_their_mean_size": 11.9}, "optB88-vdW against rev-vdW-DF2": {"on_each_member's_sign": {"agree": 2, "disagree": 0}, "on_each_pair's_order": {"agree": 1, "disagree": 0}, "mean_difference": 0.0, "mean_absolute_difference_as_percent_of_the_mean_size": 3.7, "mean_absolute_difference_in_changes_between_members_as_percent_of_their_mean_size": 3.7}, "RPBE against rev-vdW-DF2": {"on_each_member's_sign": {"agree": 2, "disagree": 0}, "on_each_pair's_order": {"agree": 1, "disagree": 0}, "mean_difference": -0.03, "mean_absolute_difference_as_percent_of_the_mean_size": 5.5, "mean_absolute_difference_in_changes_between_members_as_percent_of_their_mean_size": 1.8}}}, {"quantity": "the barrier, as the rise from the reactants to the highest of them, the top and the products, in eV", "methods_and_checks": ["Plane-wave PAW DFT. rev-vdW-DF2 made the structures and vibrations, from starts that learned potentials proposed, and r²SCAN+rVV10, optB88-vdW and RPBE are single points on those structures. optB88-vdW is close kin to rev-vdW-DF2, so their agreement shows little, and RPBE has no dispersion, so it binds large fragments too weakly. A star marks what is adsorbed. Each fragment is alone in its cell on a clean face, where a film that grows is crowded and rough. Energies are electronic, with no zero-point energy unless they say so. Against 15 barriers of small molecules on Ru, Rh, Ir and NiAl, derived from measurements (three are those of functionals that match molecular beams, one of them RPBE), the mean absolute error was 0.41 eV (46% of the mean size) in rev-vdW-DF2, 0.50 (55%) in r²SCAN+rVV10, 0.35 (39%) in optB88-vdW and 0.16 (18%) in RPBE. On average rev-vdW-DF2 put the 7 from the gas 0.56 eV (77%) too low, the 5 splittings on the surface 0.29 eV (31%) too low and the 3 recombinations 0.28 eV (22%) too high. In rev-vdW-DF2, 29 differences between them of over 0.2 eV (0.87 on average) were 58% off, and 86% had the right sign. So rev-vdW-DF2 missed our pass mark (0.2 eV and 25%, with differences under 50% off and 85% right in sign). RPBE met it. Trends between faces are barely tested. No measured case had a halogen, a precursor or a large ligand, or was on Mo or a silicide."], "members": [{"member": "Rh(211)", "rev-vdW-DF2": 0.61, "r²SCAN+rVV10": 0.63, "optB88-vdW": 0.66, "RPBE": 0.72}, {"member": "Ru(0001)", "rev-vdW-DF2": 1.42, "r²SCAN+rVV10": 1.55, "optB88-vdW": 1.46, "RPBE": 1.38}], "agreement": {"margin": 0.05, "all methods but RPBE": {"on_each_member's_sign": {"agree": 2, "disagree": 0}, "on_each_pair's_order": {"agree": 1, "disagree": 0}}, "all methods": {"on_each_member's_sign": {"agree": 2, "disagree": 0}, "on_each_pair's_order": {"agree": 1, "disagree": 0}}, "r²SCAN+rVV10 against rev-vdW-DF2": {"on_each_member's_sign": {"agree": 2, "disagree": 0}, "on_each_pair's_order": {"agree": 1, "disagree": 0}, "mean_difference": 0.075, "mean_absolute_difference_as_percent_of_the_mean_size": 7.4, "mean_absolute_difference_in_changes_between_members_as_percent_of_their_mean_size": 13.6}, "optB88-vdW against rev-vdW-DF2": {"on_each_member's_sign": {"agree": 2, "disagree": 0}, "on_each_pair's_order": {"agree": 1, "disagree": 0}, "mean_difference": 0.045, "mean_absolute_difference_as_percent_of_the_mean_size": 4.4, "mean_absolute_difference_in_changes_between_members_as_percent_of_their_mean_size": 1.2}, "RPBE against rev-vdW-DF2": {"on_each_member's_sign": {"agree": 2, "disagree": 0}, "on_each_pair's_order": {"agree": 1, "disagree": 0}, "mean_difference": 0.035, "mean_absolute_difference_as_percent_of_the_mean_size": 7.4, "mean_absolute_difference_in_changes_between_members_as_percent_of_their_mean_size": 18.5}}}]}